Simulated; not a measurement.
{"formula": "W7Mo5", "space_group": "C2/m", "property": "optical response and colour of a metal", "method": {"name": "r²SCAN", "program": "dft", "known_error": "In our tests on 21 metals, its reflectance near 633 nm missed the measured one by 4 percentage points in the median, but by 19 to 28 in copper, TiN and AuAl₂, and in an earlier test by 38 in VN."}, "notes": ["The spectrum is that of independent particles, without local fields or spin–orbit coupling. The free electrons' damping isn't calculated, but taken as 0.1 eV. The transitions between bands are smeared by 0.1 eV, and their lifetimes, which would smooth peaks and dips, are left out.", "A reflectance is a flat surface's at normal incidence, and the colour is that of its mirror reflection in daylight. They and ε are means over polarisations. The film is free-standing and has that mean ε, and the sunlight is AM1.5G. The sphere is far smaller than the wavelength, and a value for a range is a mean over photon energy.", "The lowest plasmon is taken as the first energy at which ε₁ rises through zero with an ε₂ under 2, or under 5 if that zero is sharp. The strongest peak of energy loss can lie far higher. Over 8 eV ε₁ often grazes zero, so the plasmon can be many eV wide, and another zero could have counted. Its energy hasn't been tested against measurement."], "structure": {"cell": {"a": 13.415, "b": 3.161, "c": 8.941, "beta": 90.02}, "sites": [["W", "2a", 0, 0, 0], ["W", "4i", 0.1667, 0, 0.2496], ["W", "4i", 0.3333, 0, 0.4996], ["W", "4i", 0.4999, 0, 0.2503], ["Mo", "2c", 0, 0, 0.5], ["Mo", "4i", 0.1666, 0, 0.7502], ["Mo", "4i", 0.3333, 0, 1.0001]], "relaxed_in": "r²SCAN", "starting_structure": "a calculated one from the Alexandria database"}, "values": {"unscreened_plasma_energy_of_free_electrons_eV": 7.36, "polarisation_of_plasmon_and_onset": "none, as they are those of the mean ε", "lowest_plasmon_eV": 10.67, "interband_onset_eV": null, "reflectance_percent": {"450 nm": 54, "550 nm": 57, "633 nm": 57, "650 nm": 57}, "permittivity_at_633_nm": {"ε1": 5.1, "ε2": 30}, "interband_ε2": {"0.5 eV": 23, "0.75 eV": 25, "1 eV": 21, "1.25 eV": 18, "1.5 eV": 20, "2 eV": 29, "3 eV": 25, "5 eV": 25}, "colour_CIELAB": {"L*": 80, "a*": 0, "b*": 2, "C*": 2}, "sunlight_absorbed_by_an_opaque_piece_percent": 37, "daylight_through_a_10_nm_film_percent": 16, "width_of_hyperbolic_range_eV": 0.0, "absorption_of_a_small_sphere_in_water_um2_per_um3": {"400 to 700 nm": 9.5, "700 to 1350 nm": 5.2}, "mean_interband_ε2_from_800_to_2500_nm": 21}, "ground_state": {"method": "r²SCAN", "program": "dft", "energy_above_hull_meV_per_atom": 6, "magnetic_order": "none"}, "notes_on_the_results": {"notes": ["The mean ε₁ first rises through zero at 1.49 eV, but with an ε₂ of 21 that is too damped to count as a plasmon. The lowest zero that is sharp, or has little loss, is the plasmon at 10.67 eV.", "Up to 8 eV, the mean ε₂ of the transitions between bands has local peaks of 29 at 2.0 eV and 25 at 5.1 eV. It is already over 1 at 0.3 eV, the lowest energy that is looked at, so no onset is given. A clear window, in which it stays under 1 just above the plasmon, is looked for only where the plasmon lies under 5 eV.", "Between 0.5 and 5 eV, a small sphere of it in water absorbs with its most prominent peak at 1.44 eV, where its cross-section for each volume is 7.5 μm² per μm³ and ε is −2.2 + 20i. By 5 eV that cross-section has risen further, to 21. The sphere's plasmon needs ε₁ near −3.5 and a small ε₂.", "From 3.14 eV to 3.50 eV, ε₁ is negative for one polarisation and positive for another, and that is the widest of several such stretches. But to count as hyperbolic it has to be larger in size than ε₂ in both, and no such range is 0.05 eV wide. Within that stretch it comes nearest at 3.41 eV, where ε is −0.29 + 21i at 23° from c and 0.27 + 20i along b."]}, "run_times": {"this_property": ["r²SCAN single point with independent-particle optics (12 atoms, 400 k-points, 206 bands, k·p interpolation between the k-points): 2.5 min on 16 vCPUs (AMD EPYC)."]}}